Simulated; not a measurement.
{"formula": "NiIr2Zn8", "space_group": "Immm", "property": "orbital make-up of the electronic states", "method": {"name": "r²SCAN, with Löwdin's projections of the states", "program": "our DFT code", "known_error": "In our tests on 61 crystals, our DFT code and VASP agreed within 0.05 eV on a centre and 1 point on a share nine times in ten, but another choice of orbitals often changes a share by 10 to 60% of itself, and typically moves a centre by 0.1 eV, or by 0.3 for an early metal's d and 0.7 for a metal's p."}, "notes": ["Our DFT code projects the states on free atoms' orbitals, made orthogonal by Löwdin's method, and our own script averages over energy, so counts and shares are approximate.", "A shell's centre is the mean energy of the middle 80% of its filled states, over all its element's atoms, and its marks are the means around their 10% and 90% points. Its count includes its share of the bonds, so a formally empty shell has one too.", "In our tests against measurement (in arXiv:1505.05245 and arXiv:2007.11150), r²SCAN put the d states of Zn and Cd 1.6 to 3.2 eV too high.", "Energies are from the Fermi level, and states are counted down to −12 eV, or −17 for Zn 3d. A shell may have gaps between its marks, so its centre is a mean and needn't be a level. Weight in a distant band can pull a mark far out, and the centre too.", "Densities of states are of both spins, and are converged to about 5%, except beside narrow peaks and in dips. Those at the Fermi level are averaged over about 0.1 eV, so beside a steep edge they take in its tail.", "These states are calculated without spin–orbit coupling, which would split Ir 5d."], "caution": "Some of these results are doubtful; see the notes after them.", "structure": {"cell": {"a": 4.122, "b": 6.899, "c": 10.706}, "sites": [["Ni", "2a", 0, 0, 0], ["Ir", "4i", 0, 0, 0.2842], ["Zn", "4h", 0, 0.1817, 0.5], ["Zn", "4j", 0.5, 0, 0.1347], ["Zn", "8l", 0, 0.2973, 0.144]], "relaxed_in": "r²SCAN", "starting_structure": "a calculated one from the Alexandria database"}, "values": {"filled_shells": {"Ni 3d": {"electrons_per_atom": 9.1, "centre_eV": -1.83, "lower_mark_eV": -3.2, "upper_mark_eV": -1.1}, "Ir 5d": {"electrons_per_atom": 8.7, "centre_eV": -2.57, "lower_mark_eV": -5.6, "upper_mark_eV": -1.1}, "Zn 3d": {"electrons_per_atom": 10.0, "centre_eV": -7.49, "lower_mark_eV": -8.1, "upper_mark_eV": -6.8}}, "states_at_the_fermi_level_per_eV_per_atom": 0.29, "mean_states_per_eV_per_atom_in_ranges_from_the_fermi_level": {"−1.5 to 0 eV": 0.51, "−0.3 to 0 eV": 0.3, "0 to 0.3 eV": 0.31, "0 to 1.5 eV": 0.29}, "shares_at_the_fermi_level_percent": {"Ir 5d": 25, "Ni 3d": 14, "Zn 3d": 2, "the rest": 58}, "states_at_the_fermi_level_per_eV_per_atom_of_its_element": {"Ni 3d": 0.45, "Ir 5d": 0.4, "Zn 3d": 0.008}}, "ground_state": {"method": "r²SCAN", "program": "our DFT code", "energy_above_hull_meV_per_atom": 66, "magnetic_order": "none"}, "notes_on_the_results": {"notes": ["Within 1.5 eV of the Fermi level the density of states, per eV and atom and averaged over about 0.1 eV, is highest (1.37) at the lower end of that range. Within 1.5 eV of the Fermi level it is lowest (0.24) at the upper end of that range.", "The rest of the states lies in shells that aren't named, such as most elements' outer s, or in no orbital, as between the atoms. At the Fermi level it is so large that the named shells are a poor description. Most metals' empty p shells aren't projected on, so their neighbours' counts and shares take in part of that weight."]}, "run_times": {"this_property": ["Our DFT code, r²SCAN single point with density of states (11 atoms, 10×10×10 k-mesh, 19×19×19 k-mesh for the density of states): 74 s on 16 vCPUs (AMD EPYC)."]}}